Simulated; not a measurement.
{"formula": "BiCu3O2(SeO3)2Cl", "space_group": "Pmn2_1", "property": "relaxed structure and ground state", "method": {"name": "LDA", "program": "dft", "in_general": "The crystal is relaxed with density functional theory in a plane-wave PAW code, using LDA, the local density approximation, with spin. DFT starts from a learned potential's guess (PET-MAD or PET-OMat) where that lies near the starting structure, and from the starting structure too where the guess goes far. A few collinear magnetic orders are tried wherever a moment survives, and the relaxation keeps the starting symmetry unless such an order lowers it. All this is at 0 K, for perfectly ordered crystals, without zero-point energy, spin–orbit coupling, a Hubbard U or long-range dispersion forces.", "caveats": ["Spin–orbit coupling, which is left out, may narrow or close this gap. In our tests on 266 insulators with bismuth, pooled over methods from PBE and r²SCAN to hybrids and G₀W₀, it took 0.45 eV off the gap in the median, and up to 1.7.", "Its PAW files were made for PBE, and in tests two programs' LDA formation energies typically differed by 0.01 eV per atom, and by 0.02 in oxides."]}, "caution": "Some of these results are doubtful; see the notes after them.", "values": {"volume_Å3_per_atom": 14.04, "density_g_per_cm3": 5.69, "formation_energy_eV_per_atom": -1.007, "band_gap_eV": 0.39, "least_direct_gap_eV": 0.44, "magnetic_order": "antiferromagnetic", "net_spin_moment_μB_per_formula_unit": 0.0, "largest_atomic_spin_moment_μB": 0.51}, "structure": {"cell": {"a": 6.227, "b": 7.067, "c": 9.569}, "sites": [["Bi", "2a", 0, 0.2472, 0], ["Cu", "2a", 0, 0.7083, 0.0023], ["Cu", "4b", 0.2402, 0.4883, 0.2612], ["Se", "2a", 0, 0.8955, 0.3074], ["Se", "2a", 0, 0.8998, 0.6943], ["Cl", "2a", 0, 0.3486, 0.4637], ["O", "2a", 0, 0.5131, 0.1388], ["O", "2a", 0, 0.5153, 0.8671], ["O", "2a", 0, 0.9162, 0.1308], ["O", "2a", 0, 0.9163, 0.8707], ["O", "4b", 0.212, 0.7493, 0.6669], ["O", "4b", 0.2151, 0.7461, 0.3307]], "relaxed_in": "LDA", "starting_structure": "a measured one from the Crystallography Open Database", "before_relaxation": {"space_group": "Pmmn", "origin_choice": 2, "cell": {"a": 6.354, "b": 9.63, "c": 7.22}, "sites": [["Bi", "2a", 0.25, 0.25, 0.2416], ["Cu", "2a", 0.25, 0.25, 0.7922], ["Cu", "4c", 0, 0, 0], ["Se", "4e", 0.25, 0.557, 0.6096], ["Cl", "2b", 0.25, 0.75, 0.1488], ["O", "4e", 0.25, 0.1113, 0.9941], ["O", "4e", 0.25, 0.1173, 0.5872], ["O", "8g", 0.0409, 0.5836, 0.7552]]}}, "measured": ["The calculation began from the structure of COD 9001309 (Pring et al., American Mineralogist 75, 1421, 1990)."], "notes_on_the_results": {"notes": ["Relaxed BiCu₃O₂(SeO₃)₂Cl: space group Pmn2_1, 30 atoms in the primitive cell, 14.04 Å³ per atom, 5.69 g/cm³", "The crystal began in space group Pmmn with 30 atoms in the primitive cell, and lost some of that symmetry.", "Neighbours: Bi has 8 O at 2.28 to 2.65 Å. Cu1 has 4 O at 1.88 to 1.94 Å, 2 Cu at 3.14 Å and 2 Cl at 3.16 Å [CuO₄ square, angles 81 to 97°]. Cu2 has 4 O (2 at 1.91, 1 at 1.93 and 1 at 1.95 Å) and 1 Cl at 2.64 Å [CuO₄Cl square pyramid]. Se1 and Se2 have 3 O at 1.69 to 1.72 Å [SeO₃ trigonal pyramid]. Cl has 4 Cu (2 at 2.64 and 2 at 3.16 Å, the nearest two 69° apart). O1 and O2 have 3 Cu at 1.88 to 1.91 Å and 1 Bi at 2.28 to 2.30 Å. O3, O4, O5 and O6 have 1 Se at 1.69 to 1.72 Å, 1 Cu at 1.92 to 1.95 Å (Se–O–Cu 125 to 127°) and 1 Bi at 2.40 to 2.65 Å. The shortest Cu–Cu distance is 2.99 Å, Cu–Se 3.21 Å and Bi–Cu 3.26 Å.", "Formation energy: −1.007 eV per atom, from rhombohedral Bi (space group R-3m), fcc Cu (space group Fm-3m), trigonal Se (space group P3_121), Cl₂ molecules and O₂ molecules.", "Magnetism: antiferromagnetic, with no net moment. Spins are parallel out to 3.24 Å, and opposed in all of the Cu1–Cu2 pairs at 3.29 Å. The spins form (012) layers 1.1 to 1.7 Å apart, three up and three down. The moments within atomic spheres, whose radii are about 0.4 of each atom's shortest bond and so grow with it, are Cu1 ±0.49, Cu2 ±0.51, O1 ±0.07, O2 ±0.23, O3 ±0.04, O4 ±0.05, O5 ±0.05, O6 ±0.04 μB.", "This is the lowest state found from 19 collinear starts. On the structure relaxed from parallel spins, rougher runs with fewer k-points give the states these energies in meV per Cu, by the share of Cu–Cu pairs that are opposed: none at 3.11 Å, half at 3.20 Å, half at 6.28 Å, none at 6.41 Å, all at 7.04 Å and all at 7.06 Å, −5.8; this order (none at 3.11 Å, half at 3.20 Å, half at 6.28 Å, all at 6.41 Å, none at 7.04 Å and all at 7.06 Å), −5.6; none at 3.11 Å, half at 3.20 Å, half at 6.28 Å, none at 6.41 Å, none at 7.04 Å and none at 7.06 Å, −5.3; none at 3.11 Å, half at 3.20 Å, half at 6.28 Å, all at 6.41 Å, all at 7.04 Å and none at 7.06 Å, −5.2; parallel, 0; all at 3.11 Å, half at 3.20 Å, half at 6.28 Å, none at 6.41 Å, none at 7.04 Å and none at 7.06 Å, +6.9. With each relaxed and with the full k-points, this state lies 17.3 meV per Cu below parallel spins. The order that is lowest in the list has no final run to set against this one, so the pattern of the opposed spins is in doubt. The list leaves out further states, from −0.8 up. In the list, the state at 0 is a metal.", "This order ends lower than in the list, after a relaxation that shifts atoms by up to 0.34 Å.", "Band gap (LDA): 0.39 eV, indirect. The least direct gap is 0.44 eV. That is in the zone of the magnetic cell, which is twice as large as the crystal's primitive cell and folds its bands. Spin–orbit coupling, which is left out, may narrow or close this gap. In our tests on 266 insulators with bismuth, pooled over methods from PBE and r²SCAN to hybrids and G₀W₀, it took 0.45 eV off the gap in the median, and up to 1.7."], "on_the_method": {"caveats": ["The order that is lowest in the list has no final run to set against this one, so the pattern of the opposed spins is in doubt."]}}, "run_times": {"this_calculation": ["The learned potential PET-MAD, first guess at the structure, which DFT may not use (30 atoms): 13 s on 4 vCPUs (AMD EPYC).", "LDA single point, 6 runs (30 atoms): from 27 s (48 k-points, spin-polarised, light settings) to 64 s (54 k-points, spin-polarised, light settings) on 4 vCPUs, summing to 4.3 min.", "LDA single point, 16 runs (spin-polarised, light settings): from 10 s (30 atoms, 54 k-points) to 41 s (60 atoms, 24 k-points) on 16 vCPUs, summing to 5.7 min.", "LDA relaxation, 7 runs (spin-polarised): from 29 s (30 atoms, 240 k-points, 2 steps) to 4.8 min (60 atoms, 24 k-points, 10 steps) on 16 vCPUs, summing to 12 min.", "LDA single point with band energies, 3 runs (60 atoms, 120 k-points, spin-polarised): from 2.0 min (bands at 7 k-points) to 4.2 min (bands at 56 k-points) on 16 vCPUs, summing to 8.6 min.", "Together these used 7.3 vCPU-hours."]}}